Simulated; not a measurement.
{"formula": "PaHSe", "space_group": "P-6m2", "property": "magnetic ground state among collinear orders", "method": {"name": "r²SCAN", "program": "dft", "known_error": "On compounds of Ce, Yb and the actinides in our tests, it told rightly whether a magnet has a net moment or is an antiferromagnet in 29 of 41, and gave moments to 30 of 43 that have no magnetic order. Its competing phases and elements may have used any of our builds. Put on one zero, their energies agreed within 0.13 meV per atom in nine of ten, but about one magnetic run in fifty ended in another state."}, "notes": ["The moments are spins alone, and a site's is that within a sphere whose radius is about 0.4 of its atom's shortest bond.", "The values with spin–orbit coupling rest on a further run, with no atom moved and the spins started along c. All the others leave it out.", "Few compounds of Pa have been made, so a missing competing phase is likelier than usual.", "A partly filled 5f shell has several states in r²SCAN, and a calculation can end in one that is up to 0.1 eV per atom above the lowest, with another gap and another ranking of the magnetic orders. In our tests, r²SCAN's volumes for metals with moments on uranium, plutonium or americium ran from 6% too small to 15% too large.", "DFT can miss strong correlation in the 5f bands of protactinium, so the real states at the Fermi level may be quite different.", "r²SCAN can give a metal moments that are too large, or that the real one lacks, and can choose the wrong order."], "caution": "Some of these results are doubtful; see the notes after them.", "values": {"magnetic_order": "antiferromagnetic", "kind_of_order_is_decided_in_this_method": true, "net_moment_μB_per_formula_unit": 0.0, "site_moments_μB": {"Pa": [0.98, -0.98], "H": [0.03, -0.03]}, "with_spin_orbit": {"sizes_of_spin_moments_μB": {"Pa": 0.89}}, "without_it_on_the_same_k_points": {"sizes_of_spin_moments_μB": {"Pa": 0.98}}, "list_of_orders": [{"order": "parallel spins", "energy_meV_per_magnetic_atom": 0}, {"order": "the ground state's order (spins opposed in 1/4 of the Pa–Pa pairs at 3.94 Å, all at 5.57 Å and none at 6.83 Å)", "energy_meV_per_magnetic_atom": 0.1}, {"order": "spins opposed in 1/4 of the Pa–Pa pairs at 3.94 Å, 1/3 at 5.57 Å and 2/3 at 6.83 Å", "energy_meV_per_magnetic_atom": 19.5}, {"order": "spins opposed in half of the Pa–Pa pairs at 3.94 Å, 2/3 at 5.57 Å and 1/3 at 6.83 Å", "energy_meV_per_magnetic_atom": 46}]}, "structure": {"cell": {"a": 3.898, "c": 4.043}, "sites": [["Pa", "1a", 0, 0, 0], ["H", "1c", "1/3", "2/3", 0], ["Se", "1f", "2/3", "1/3", 0.5]], "relaxed_in": "r²SCAN", "starting_structure": "a calculated one from the Alexandria database"}, "ground_state": {"method": "r²SCAN", "program": "dft", "energy_above_hull_meV_per_atom": 0}, "notes_on_the_results": {"notes": ["By their coarse meshes of k-points, the list's energies can be several meV off.", "The moments on protactinium are the spins alone, without the orbital moment, which opposes the spin and is usually as large or larger. The real moments on protactinium, and their order, may be quite different, and in many such metals they vanish.", "Spins are parallel out to 3.90 Å, and opposed in all of the Pa–Pa pairs at 4.04 Å and in all at 5.62 Å. The spins form alternating (001) layers, 4.0 Å apart.", "This is the lowest state found from eight collinear starts. The list's distances and energies, per Pa, are from rougher runs with fewer k-points, on the structure relaxed from parallel spins. With the two compared states relaxed and with the full k-points, this state lies 14.3 meV per Pa below parallel spins. The list leaves out further states, from +47 up.", "This order ends lower than in the list, after a relaxation that strains the crystal by up to 2.6%."]}}